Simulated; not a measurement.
{"formula": "BaZn2", "space_group": "Imma", "property": "optical response and colour of a metal", "method": {"name": "r²SCAN", "program": "dft", "known_error": "In our tests on 21 metals, its reflectance near 633 nm missed the measured one by 4 percentage points in the median, but by 19 to 28 in copper, TiN and AuAl₂, and in an earlier test by 38 in VN."}, "notes": ["The spectrum is that of independent particles, without local fields or spin–orbit coupling. The free electrons' damping isn't calculated, but taken as 0.1 eV. The transitions between bands are smeared by 0.1 eV, and their lifetimes, which would smooth peaks and dips, are left out.", "A reflectance is a flat surface's at normal incidence, and the colour is that of its mirror reflection in daylight. They and ε are means over polarisations. The film is free-standing and has that mean ε, and the sunlight is AM1.5G. The sphere is far smaller than the wavelength, and a value for a range is a mean over photon energy. The dip is the lowest clear local minimum from 390 to 750 nm, and its place is only rough.", "The lowest plasmon is taken as the first energy at which ε₁ rises through zero with an ε₂ under 2, or under 5 if that zero is sharp. The strongest peak of energy loss can lie far higher. Over 8 eV ε₁ often grazes zero, so the plasmon can be many eV wide, and another zero could have counted. Its energy hasn't been tested against measurement."], "structure": {"cell": {"a": 5.051, "b": 8.12, "c": 7.537}, "sites": [["Ba", "4e", 0, 0.25, 0.0643], ["Zn", "8h", 0, 0.0834, 0.6543]], "relaxed_in": "r²SCAN", "starting_structure": "a calculated one from the Alexandria database"}, "values": {"unscreened_plasma_energy_of_free_electrons_eV": 3.62, "least_unscreened_plasma_energy_over_polarisations_eV": 3.34, "polarisation_of_plasmon_and_onset": "along a", "lowest_plasmon_eV": 10.09, "interband_onset_eV": null, "reflectance_percent": {"450 nm": 62, "550 nm": 56, "633 nm": 53, "650 nm": 53}, "permittivity_at_633_nm": {"ε1": -0.56, "ε2": 17}, "dip_in_reflectance": {"wavelength_nm": 730, "reflectance_percent": 50}, "interband_ε2": {"0.5 eV": 69, "0.75 eV": 55, "1 eV": 33, "1.25 eV": 20, "1.5 eV": 14, "2 eV": 17, "3 eV": 11, "5 eV": 3.8}, "plasmonic_quality_−ε1/ε2_at_633_nm": 0.03, "colour_CIELAB": {"L*": 79, "a*": 0, "b*": -5, "C*": 5}, "sunlight_absorbed_by_an_opaque_piece_percent": 38, "daylight_through_a_10_nm_film_percent": 24, "width_of_hyperbolic_range_eV": 0.0, "absorption_of_a_small_sphere_in_water_um2_per_um3": {"400 to 700 nm": 17, "700 to 1350 nm": 7.0}, "mean_interband_ε2_from_800_to_2500_nm": 36}, "ground_state": {"method": "r²SCAN", "program": "dft", "energy_above_hull_meV_per_atom": 26, "magnetic_order": "none"}, "notes_on_the_results": {"notes": ["The free electrons' plasma energy is 3.62 eV (4.0 along a, 3.5 along b and 3.3 along c). The plasmon is given for light polarised along a, where the crystal conducts best. That polarisation's ε₁ first rises through zero at 1.71 eV, but with an ε₂ of 14 that is too damped to count as a plasmon. The lowest zero that is sharp, or has little loss, is the plasmon at 10.09 eV.", "Up to 8 eV, the mean ε₂ of the transitions between bands has local peaks of 18 at 2.2 eV and 2.1 at 7.4 eV. For light polarised along a, the ε₂ of the transitions between bands is already over 1 at 0.3 eV, the lowest energy that is looked at, so no onset is given. A clear window, in which it stays under 1 just above the plasmon, is looked for only where the plasmon lies under 5 eV.", "At 633 nm, by axis, ε is −1.9 + 18i along a, −4.4 + 15i along b and 4.6 + 19i along c. Depending on the polarisation, it reflects 54% along a, 56% along b and 50% along c, a contrast of 6 points.", "The absorption of a small sphere of it in water has no strong, clear peak between 0.5 and 5 eV, but rises to 131 μm² per μm³ by 5 eV. The sphere's plasmon needs ε₁ near −3.5 and a small ε₂.", "From 1.56 eV to 2.27 eV, ε₁ is negative for one polarisation and positive for another. But to count as hyperbolic it has to be larger in size than ε₂ in both, and no such range is 0.05 eV wide. Within that stretch it comes nearest at 1.70 eV, where ε is −0.12 + 14i along a, −4.1 + 15i along b and 4.4 + 16i along c."]}, "run_times": {"this_property": ["r²SCAN single point with independent-particle optics (6 atoms, 384 k-points, 96-point k-mesh for the optics, 90 bands, k·p interpolation between the k-points): 75 s on 4 vCPUs (Intel Xeon)."]}}